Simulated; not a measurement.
{"formula": "NbFeSb", "space_group": "F-43m", "property": "second-order optical susceptibility", "method": {"name": "r²SCAN perturbation theory to third order, for the electrons at low frequency with the ions held", "program": "The DFT code, with our own scripts for the figures over directions", "known_error": "In our tests on CdTe, ZnGeP₂, GaAs and ZnO, whose gaps in r²SCAN are under 1.5 eV, the largest entries were 1.2, 1.2, 1.35 and 3.2 times those measured with infrared light (ZnO's by Zu et al., arXiv:2304.14532), and a smaller entry was far rougher."}, "notes": ["The response has local fields but no excitons, and keeps r²SCAN's own gap, which is about 0.7 eV on its k-mesh, though a mesh can miss the band edges.", "d is half of χ⁽²⁾, in Voigt's notation with x, y and z along a, b and c. Symmetry, and Kleinman's at low frequency, gives the entries that aren't listed, and all change sign in the inverted crystal.", "A powder's d is Kurtz and Perry's root mean square over orientations, which ignores phase matching. The largest d is a size, without its sign.", "A direction in square brackets is a lattice vector's.", "The values leave out spin–orbit coupling."], "caution": "The crystal's structure or ground state is in some doubt; see the notes after the results.", "structure": {"cell": {"a": 5.925}, "sites": [["Nb", "4a", 0, 0, 0], ["Fe", "4c", 0.25, 0.25, 0.25], ["Sb", "4b", 0.5, 0.5, 0.5]], "relaxed_in": "r²SCAN", "starting_structure": "a calculated one from the Materials Project"}, "values": {"powder_d_pm_per_V": 106, "largest_d_with_pump_and_harmonic_polarised_alike_pm_per_V": 145, "light_polarised_for_that_d": "along [111]", "d_pm_per_V": {"d14": 125}, "refractive_index": 4.695, "miller_ratio_pm_per_V": 0.011}, "ground_state": {"method": "r²SCAN", "program": "dft", "energy_above_hull_meV_per_atom": 0, "magnetic_order": "none"}, "notes_on_the_results": {"notes": ["Miller's ratio is the powder's d over the cube of the mean linear susceptibility. The run bounds its own numerical error at 0.86 pm/V in an entry of d.", "The remaining notes are on the crystal's structure and ground state.", "Without spin–orbit coupling, a narrow gap in r²SCAN of a compound of Sb, Te, Hg or Tl can be too wide as well as too narrow."]}, "run_times": {"this_property": ["r²SCAN DFPT Raman tensors and χ⁽²⁾ with their ground state (3 atoms, 6×6×6 k-mesh, 8×8×8 k-mesh for the density and further k-points of its own for the field's response): 12 s on 16 vCPUs (Intel Xeon)."]}}